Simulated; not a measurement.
{"defect": "a vacancy of O", "passivant": "2 La in place of Hf and Zr beside it", "place": "0.0 Å into the amorphous Al₂O₃ from interface 1, orthorhombic Hf₀.₅Zr₀.₅O₂(100) under amorphous Al₂O₃", "stack": "orthorhombic Hf₀.₅Zr₀.₅O₂(100) on amorphous Al₂O₃", "series": ["the passivants of one O vacancy (at O149, a vacancy of O) in a stack of orthorhombic Hf₀.₅Zr₀.₅O₂(100) on amorphous Al₂O₃, by the passivant"], "model": "The clean cell has 285 atoms and is 11.3 × 11.3 Å in the plane. It repeats 13 Å of orthorhombic Hf₀.₅Zr₀.₅O₂ and 11 Å of amorphous Al₂O₃, with no vacuum. The periodic stack has 13 Å of orthorhombic Hf₀.₅Zr₀.₅O₂(100), at its own lattice, and 11 Å of amorphous Al₂O₃, with two abrupt interfaces and no hydrogen. The crystal's longest axis is normal to the interfaces, so it is polarised along them, and not across them. The glass was melted and quenched between the crystal's faces, with springs to keep the crystal whole, on the learned potential NEP89, and then annealed on the learned potential PET-MAD, while a restraint kept the layers from polarising along the normal. This one was chosen from 8 that r²SCAN relaxed, by their energies, gaps, built-in fields and odd coordinations. It was made with Hf, of which Zr then replaced half, in an ordered pattern. r²SCAN aged it by keeping whichever of 322 local disturbances lowered it, and relaxed its atoms and its period. The disorder of so small a cell leaves a built-in field of about 0.3 V/nm in the orthorhombic Hf₀.₅Zr₀.₅O₂, in r²SCAN. It is one model of many possible local structures.", "method": "Plane-wave PAW DFT in our DFT code, with waves that fade out about a cutoff of 510 eV and end at 561, the one k-point (¼, ¼, ¼) and 0.01 eV of Gaussian smearing. The meta-GGA r²SCAN and the screened hybrid HSE06 each relaxed all the atoms, at a fixed lattice. The learned potential PET-MAD, which knows no charge, relaxed 48 starts of the bare defect and 64 with the passivant, and proposed their forms. Rough neutral single points, and then the relaxed states' orbitals, suggested which charges could be stable with the Fermi level between about 0.0 and 5.8 eV on HSE06's scale below. No charge past ±4 was tried, nor past ±2 in a cell that differs from the clean one only by an O atom or an added H. r²SCAN relaxed the likeliest forms, and any that were built by rule, with the charge +2, +1, 0, −1 or −2 when bare and 0, −1 or −2 with the passivant. In each charge that the bare defect or the passivated one held, it also relaxed any new form among the lowest two that another learned potential found from those forms and 32 or more distortions. For the bare and the passivated defect that search had two rounds, whose starts and forms are counted together, repeats included. The second had more and other distortions, and handed up to twice as many forms to r²SCAN. HSE06 relaxed the lowest of them, and further starts. Each charge's lowest state was then solved again with a free spin and a search for lower electronic states. A charge counts only if it stays at the defect, and its periodic images are removed by this study's own solution of Komsa and Pasquarello's model for layered dielectrics. The single points are only of the charges that HSE06 holds. So small a cell can't show a shallow level. A layer's band edges are calculated apart, in the same functional on a k-mesh, and lined up by the potential at its inner atoms. They are the bulk material's, and lack a thin layer's confinement, though a monolayer's are those of the lone sheet. A crystal's have r²SCAN's shift from spin–orbit coupling, which nothing else has, and a glass's lie in the tails of its bands. No energy has vibrations or temperature.", "known_errors": "Against 10 measured activation energies of H₂'s reaction with dangling bonds and of the H's loss, with zero-point terms, HSE06 was 0.35 eV off on average (16% of their size). That missed our marks, but beat predicting no change between like cases. The others' mean misses were: HISS 0.36 eV (17%), r²SCAN 0.39 eV (18%). At the Si and Ge of a channel, its barriers counted from H₂ in the gas were on average 0.33 eV too low (21%), and its energies to free an H atom 0.48 eV too high (18%). Some of the measured barriers count from H₂ dissolved in the oxide, which could move that first error by 0.1 eV (6%) either way. Those are all in Si, SiGe, SiC or SiO₂, and no other material's, passivant's or step's energy was checked. r²SCAN's anharmonic X–H stretches were on average 2.6% from 12 measured ones, some of them on free surfaces. That failed our check, as it did no better between like cases than predicting no change. Against 10 measured levels of dangling bonds at Si and SiC under SiO₂, HSE06 was 0.58 eV off on average (28% of the gap). That failed our check, as it did no better between like cases than predicting no change. On Si its +1/0 levels were on average 0.31 eV too low (28%), and its 0/−1 levels 0.13 eV too high (12%). On SiC those of a C adatom over a second-layer C, which may not be the measured centre, were 2.01 eV too high (62%). Against 46 measured levels of main-group defects in bulk crystals, placed in the middle of such stacks' channels, HSE06 gave a value for 43, and was 0.13 eV off on average (7% of the gap). That missed our marks, but beat predicting no change between like cases. Against 24 measured levels of transition metals placed likewise, HSE06 was 0.18 eV off on average (13% of the gap). That passed our check. Against 9 measured levels in insulators, which are less surely assigned, HSE06 gave a value for 7, and was 0.54 eV off on average (8% of the insulator's calculated gap), mostly too low. That missed our marks, but beat predicting no change between like cases. Against 36 measured valence offsets at insulators, HSE06 was 0.73 eV off on average (36% of their size), mostly too low. That missed our marks, but beat predicting no change between like cases. HSE06's isotropic hyperfine couplings were a median of 22% from 9 measured ones. That missed our marks, but beat predicting no change between like cases. A 4×4 k-mesh moved r²SCAN's formation energies of seven defects by up to 0.03 eV (about 1%) in a stack on Si that is 12 Å wide, and a Si vacancy's by 0.18 eV (about 5%) in one of 11 Å. The search for forms had one round unless the method says two, and it can miss a lower one, above all in a glass. After one round, a harder search put some charge over 0.1 eV lower in r²SCAN in 18 of 70 random defects, by 0.55 eV on average (19% of those formation energies) and up to 1.3. After two, a third round did so in 8 of 50 others, by 0.47 eV on average (23% of those formation energies) and up to 1.0. A state with fewer than two unpaired electrons had our DFT code's light search for lower electronic states, and its standard one lowered none of 180 such states. In 139 defects, VASP's r²SCAN levels on the same structures differed by 0.02 eV on average (0.8% of the first layer's HSE06 gap). In 73 cases drawn at random, a wider search from another seed found a passivated form over 0.1 eV lower in r²SCAN for 21, by up to 3.44 eV (74% of its binding energy). In 69 cases, VASP's r²SCAN binding energy on the same structures differed by 0.03 eV on average (0.5%).", "notes": ["In HSE06 the valence band of amorphous Al₂O₃ reaches into the gap of orthorhombic Hf₀.₅Zr₀.₅O₂, to 0.33 eV, so a level or a Fermi level under that lies in that band.", "Bare: In r²SCAN the search found a lower electronic state for charge −2, whose energy is given without a relaxation of its own.", "Bare: No vacancy was annealed. An ionic glass can close up around an ionised one, so charge +2 may reach lower forms, which would raise its levels. In two bulk cells of amorphous IGZO, anneals gained 0.5 to 0.9 eV, though much of that may have been the glass's own ageing.", "Bare: A level within about 1 eV of an edge of amorphous Al₂O₃ may be that of a carrier which the glass traps by itself, beside the defect.", "Bare: At a level outside the gap of orthorhombic Hf₀.₅Zr₀.₅O₂, one of the two charges would in time give its carrier to those bands. It stays at the defect here, since this thin cell's gap is wider or its own atoms hold it."], "conventions": "Edges, levels and orbitals count from each functional's own valence edge of orthorhombic Hf₀.₅Zr₀.₅O₂, where that layer comes nearest to the bare defect. A built-in field makes that edge vary with depth, which moves any energy that changes the charge. A binding energy is what it takes to remove the passivant, and a reaction energy is negative where passivation gives energy off. A solid element has its r²SCAN structure, a dense k-mesh, and no spin unless it's Cr, Mn, Fe, Co or Ni. A hybrid's energy for a metal is a doubtful zero, as the program often warned there of an unstable state, and its search lowered Co and Ni by 0.1 to 0.3 eV an atom. An energy at an edge or at mid-gap has the Fermi level there in orthorhombic Hf₀.₅Zr₀.₅O₂, and each defect in its lowest held charge. Atoms keep their numbers in the clean stack, added ones follow those, and z runs across the layers. Each near atom is at its periodic image nearest the defect, so a bond may cross the cell's edge. An IAO charge is an atom's charge in our DFT code's intrinsic atomic orbitals.", "band_edges_eV": {"HSE06": {"orthorhombic Hf₀.₅Zr₀.₅O₂": {"valence": 0.0, "conduction": 5.57}, "amorphous Al₂O₃": {"valence": 0.33, "conduction": 5.77}}, "HISS": {"orthorhombic Hf₀.₅Zr₀.₅O₂": {"valence": 0.0, "conduction": 6.44}, "amorphous Al₂O₃": {"valence": 0.33, "conduction": 6.84}}, "TASK": {"orthorhombic Hf₀.₅Zr₀.₅O₂": {"valence": 0.0, "conduction": 5.2}, "amorphous Al₂O₃": {"valence": 0.44, "conduction": 6.56}}, "r²SCAN": {"orthorhombic Hf₀.₅Zr₀.₅O₂": {"valence": 0.0, "conduction": 4.45}, "amorphous Al₂O₃": {"valence": 0.42, "conduction": 4.79}}, "G₀W₀ from HSE06, in the bulk crystal, on HSE06's scale, with no like correction to the defect's levels": {"known_error": "G₀W₀'s edges aren't shown to be better than the hybrids'. It has no vertex terms or vibrations, its gap of Si is 1.41 eV, or 26% over the 1.12 measured at room temperature, and a start from r²SCAN made seven crystals' gaps 6 to 15% narrower.", "orthorhombic Hf₀.₅Zr₀.₅O₂": {"valence": -0.77, "conduction": 5.62}}}, "reaction_energy_at_mid-gap_eV": {"exchanging atoms with double hcp La, hcp Hf and hcp Zr": {"HSE06": 2.45, "HISS": 2.93, "r²SCAN": 2.11}}, "effect on the gap of orthorhombic Hf₀.₅Zr₀.₅O₂": {"bare, it has a deep level in the gap; with the passivant, it has a deep level in the gap": ["HSE06", "HISS", "TASK", "r²SCAN"]}, "lowest_held_charges_as_the_Fermi_level_rises_through_that_gap": {"bare": {"HSE06": ["+2", "+1", "0", "−1"], "HISS": ["+2", "+1", "0", "−1"], "TASK": ["+2", "+1", "0", "−1"], "r²SCAN": ["+2", "+1", "0"]}, "passivated": {"HSE06": ["0", "−1", "−2"], "HISS": ["0", "−1", "−2"], "TASK": ["0", "−1", "−2"], "r²SCAN": ["0", "−1", "−2"]}}, "charge_transition_levels_eV": {"bare": {"+2/+1": {"HSE06": 4.23, "HISS": 4.88, "TASK": 3.91, "r²SCAN": 3.41}, "+1/0": {"HSE06": 4.49, "HISS": 5.24, "TASK": 4.13, "r²SCAN": 3.74}, "0/−1": {"HSE06": 5.29, "HISS": 6.0, "TASK": 4.94, "r²SCAN": 4.5}, "−1/−2": {"HSE06": 5.73, "HISS": 6.57, "TASK": 5.23, "r²SCAN": 4.91}}, "passivated": {"0/−1": {"HSE06": 4.88, "HISS": 5.62, "TASK": 4.47, "r²SCAN": 4.05}, "−1/−2": {"HSE06": 5.07, "HISS": 5.9, "TASK": 4.65, "r²SCAN": 4.31}}}, "agreement_of_the_functionals": {"all_give_the_reaction_with_the_elements_one_sign": true}, "bare_at_mid-gap_in_HSE06": [{"charge": "+2", "net_spin_moment_mu_B": 0, "atoms": [{"atom": "Al161", "bonds_angstrom": {"O238": 1.749, "O141": 1.793, "O271": 1.794, "O211": 1.832}, "bond_angles_degrees": [85.4, 101.5, 101.8, 106.0, 114.9, 135.3], "iao_charge": 1.34, "iao_charge_in_the_clean_stack": 1.31}, {"atom": "Hf49", "bonds_angstrom": {"O125": 2.008, "O115": 2.057, "O141": 2.07, "O139": 2.171, "O107": 2.19, "O265": 2.217}, "iao_charge": 1.65, "iao_charge_in_the_clean_stack": 1.6}, {"atom": "Al180", "bonds_angstrom": {"O253": 1.79, "O211": 1.809, "O265": 1.845, "O237": 1.845, "O137": 1.86}, "iao_charge": 1.23, "iao_charge_in_the_clean_stack": 1.2}, {"atom": "Zr42", "bonds_angstrom": {"O131": 2.012, "O130": 2.015, "O94": 2.076, "O114": 2.13, "O227": 2.14, "O107": 2.241}, "iao_charge": 1.6, "iao_charge_in_the_clean_stack": 1.64}, {"atom": "Hf48", "bonds_angstrom": {"O128": 1.951, "O145": 2.021, "O114": 2.056, "O138": 2.125, "O260": 2.356, "O108": 2.475}, "iao_charge": 1.67, "iao_charge_in_the_clean_stack": 1.69}, {"atom": "O131", "bonds_angstrom": {"Al157": 1.752, "Zr42": 2.012}, "bond_angles_degrees": [125.8], "iao_charge": -0.85, "iao_charge_in_the_clean_stack": -0.84}], "distances_across_the_defect_angstrom": {"Al161–Al180": 3.05, "Al161–Hf49": 3.31, "Hf49–Zr42": 3.59, "Hf49–Al180": 3.68, "Al180–Zr42": 4.07, "Al161–Zr42": 4.46}, "new_bonds_angstrom": {"Al153–O255": 2.24}, "broken_bonds_angstrom": {"Hf48–O131": 3.66}, "largest_move_of_a_host_atom_angstrom": {"within 5 Å": 1.45, "beyond": 0.22}, "localised_orbitals": [{"eV": 5.28, "spin": "both", "filling": 0.0, "share_on_the_near_atoms": 0.4, "largest_shares": {"Hf49": 0.18, "Zr44": 0.12, "Zr42": 0.07, "Zr33": 0.06}}], "included_correction_for_periodic_images_eV": 0.2}], "passivated_in_HSE06": [{"charge": "0", "net_spin_moment_mu_B": 0, "atoms": [{"atom": "La286", "bonds_angstrom": {"O125": 2.206, "O115": 2.241, "O141": 2.315, "O107": 2.441, "O139": 2.459, "O265": 2.6, "O95": 2.818}, "iao_charge": 1.08}, {"atom": "La287", "bonds_angstrom": {"O94": 2.274, "O131": 2.305, "O130": 2.306, "O227": 2.368, "O114": 2.429, "O107": 2.462, "O253": 3.034}, "iao_charge": 1.01}, {"atom": "Al161", "bonds_angstrom": {"O238": 1.736, "O141": 1.739, "O271": 1.805, "O211": 1.806}, "bond_angles_degrees": [86.7, 102.5, 107.6, 108.5, 109.6, 132.1], "iao_charge": 1.34, "iao_charge_in_the_clean_stack": 1.31}, {"atom": "Al180", "bonds_angstrom": {"O265": 1.792, "O253": 1.831, "O211": 1.838, "O237": 1.842, "O137": 1.853}, "iao_charge": 1.22, "iao_charge_in_the_clean_stack": 1.2}], "distances_across_the_defect_angstrom": {"Al161–Al180": 3.1}, "new_bonds_angstrom": {"O94–La287": 2.27, "O95–La286": 2.82, "O107–La286": 2.44, "O107–La287": 2.46, "O114–La287": 2.43, "O115–La286": 2.24, "O125–La286": 2.21, "O130–La287": 2.31, "O131–La287": 2.31, "O139–La286": 2.46, "O141–La286": 2.32, "Al153–O255": 2.15, "O227–La287": 2.37, "O253–La287": 3.03, "O265–La286": 2.6}, "largest_move_of_a_host_atom_angstrom": {"within 5 Å": 0.46, "beyond": 0.21}, "localised_orbitals": [{"eV": 5.77, "spin": "both", "filling": 0.0, "share_on_the_near_atoms": 0.72, "largest_shares": {"La286": 0.18, "La287": 0.14, "O131": 0.05, "O265": 0.04}}], "included_correction_for_periodic_images_eV": -0.02, "near_atoms_angstrom": {"La287": [1.68, 0.74, -0.55], "La286": [-1.86, -0.46, -0.37], "O107": [-0.22, 0.23, -2.04], "O131": [0.79, 2.05, 1.13], "O130": [1.63, -1.43, -1.33], "O141": [-2.0, 0.24, 1.83], "O265": [-1.09, -2.4, 1.18], "O253": [2.12, -1.56, 1.38], "O115": [-1.4, -2.16, -1.77], "Al180": [0.61, -2.54, 1.73], "O114": [0.73, 2.72, -1.59], "Al161": [-0.99, -0.28, 3.14], "Al157": [1.29, 1.59, 2.72], "O125": [-2.95, 1.19, -1.35], "O137": [0.93, -3.47, 0.16], "O211": [0.23, -1.61, 3.27], "O227": [3.74, 0.66, 0.62], "O271": [-0.05, 1.16, 3.71], "O94": [2.84, 1.12, -2.47], "O139": [-3.68, -1.7, 0.73], "Al170": [-3.75, -0.23, 2.0], "O95": [-3.9, -1.17, -2.18], "O237": [0.94, -4.11, 2.64], "O238": [-1.86, -0.18, 4.63]}}, {"charge": "−1", "net_spin_moment_mu_B": 1, "atoms": [{"atom": "La286", "bonds_angstrom": {"O125": 2.258, "O141": 2.279, "O115": 2.284, "O107": 2.447, "O139": 2.49, "O265": 2.587, "O95": 3.126}, "iao_charge": 0.98}, {"atom": "La287", "bonds_angstrom": {"O131": 2.319, "O130": 2.321, "O94": 2.322, "O227": 2.352, "O114": 2.44, "O107": 2.462}, "iao_charge": 0.93}, {"atom": "Al161", "bonds_angstrom": {"O141": 1.76, "O238": 1.771, "O271": 1.813, "O211": 1.834}, "bond_angles_degrees": [84.8, 100.0, 100.3, 104.9, 110.5, 140.4], "iao_charge": 1.2, "iao_charge_in_the_clean_stack": 1.31}, {"atom": "Al180", "bonds_angstrom": {"O265": 1.809, "O211": 1.819, "O253": 1.828, "O137": 1.861, "O237": 1.871}, "iao_charge": 1.18, "iao_charge_in_the_clean_stack": 1.2}], "distances_across_the_defect_angstrom": {"Al161–Al180": 2.99}, "new_bonds_angstrom": {"O94–La287": 2.32, "O95–La286": 3.13, "O107–La286": 2.45, "O107–La287": 2.46, "O114–La287": 2.44, "O115–La286": 2.28, "O125–La286": 2.26, "O130–La287": 2.32, "O131–La287": 2.32, "O139–La286": 2.49, "O141–La286": 2.28, "O227–La287": 2.35, "O265–La286": 2.59}, "largest_move_of_a_host_atom_angstrom": {"within 5 Å": 0.35, "beyond": 0.17}, "hirshfeld_spins": {"La286": 0.21, "La287": 0.18, "Al161": 0.16, "Al157": 0.08}, "hyperfine_couplings_MHz": [{"atom": "La286", "isotope": "La-139", "isotropic": 286.4, "principal_values": [264.8, 267.9, 326.4]}, {"atom": "La287", "isotope": "La-139", "isotropic": 278.9, "principal_values": [254.1, 256.2, 326.3]}, {"atom": "Al161", "isotope": "Al-27", "isotropic": 96.1, "principal_values": [86.0, 86.4, 115.8]}, {"atom": "O211", "isotope": "O-17", "isotropic": -43.0, "principal_values": [-51.4, -38.9, -38.8]}], "localised_orbitals": [{"eV": 4.02, "spin": "up", "filling": 1.0, "share_on_the_near_atoms": 0.93, "largest_shares": {"Al161": 0.17, "La286": 0.16, "La287": 0.13, "O131": 0.07}}, {"eV": 5.99, "spin": "down", "filling": 0.0, "share_on_the_near_atoms": 0.69, "largest_shares": {"La286": 0.14, "La287": 0.11, "Al161": 0.09, "Al157": 0.04}}], "included_correction_for_periodic_images_eV": 0.03}, {"charge": "−2", "net_spin_moment_mu_B": 0, "atoms": [{"atom": "La286", "bonds_angstrom": {"O141": 2.248, "O125": 2.283, "O115": 2.321, "O107": 2.457, "O139": 2.508, "O265": 2.571}, "iao_charge": 0.96}, {"atom": "La287", "bonds_angstrom": {"O130": 2.339, "O227": 2.34, "O94": 2.351, "O131": 2.363, "O114": 2.431, "O107": 2.476}, "iao_charge": 0.91}, {"atom": "Al161", "bonds_angstrom": {"O141": 1.809, "O238": 1.836, "O271": 1.843, "O211": 1.903}, "bond_angles_degrees": [82.0, 92.3, 92.3, 106.4, 114.0, 139.5], "iao_charge": 0.99, "iao_charge_in_the_clean_stack": 1.31}, {"atom": "Al180", "bonds_angstrom": {"O211": 1.796, "O253": 1.823, "O265": 1.827, "O137": 1.88, "O237": 1.881}, "iao_charge": 1.18, "iao_charge_in_the_clean_stack": 1.2}], "distances_across_the_defect_angstrom": {"Al161–Al180": 2.93}, "new_bonds_angstrom": {"O94–La287": 2.35, "O107–La286": 2.46, "O107–La287": 2.48, "O114–La287": 2.43, "O115–La286": 2.32, "O125–La286": 2.28, "O130–La287": 2.34, "O131–Al165": 2.0, "O131–La287": 2.36, "O139–La286": 2.51, "O141–La286": 2.25, "O227–La287": 2.34, "O265–La286": 2.57}, "largest_move_of_a_host_atom_angstrom": {"within 5 Å": 0.51, "beyond": 0.18}, "localised_orbitals": [{"eV": 4.18, "spin": "both", "filling": 1.0, "share_on_the_near_atoms": 0.87, "largest_shares": {"Al161": 0.23, "Al157": 0.17, "La287": 0.11, "La286": 0.1}}], "included_correction_for_periodic_images_eV": 0.2}], "higher_forms_with_the_passivant": {"charge 0": {"HSE06": [{"eV_higher": 0.1, "net_spin_moment_mu_B": 0, "new_bonds_angstrom": {"O94–La287": 2.27, "O95–La286": 2.88, "O107–La286": 2.46, "O107–La287": 2.46, "O114–La287": 2.44, "O115–La286": 2.28, "O125–La286": 2.21, "O130–La287": 2.31, "O131–La287": 2.31, "O139–La286": 2.43, "O141–La286": 2.33, "Al153–O255": 2.23, "Al161–O265": 2.01, "O227–La287": 2.35, "O253–La287": 2.96, "O265–La286": 2.61}, "broken_bonds_angstrom": {"Zr43–O265": 3.17}}], "r²SCAN": [{"eV_higher": 0.13, "net_spin_moment_mu_B": 0, "new_bonds_angstrom": {"O94–La287": 2.27, "O95–La286": 2.99, "O107–La286": 2.44, "O107–La287": 2.47, "O114–La287": 2.46, "O115–La286": 2.28, "O125–La286": 2.22, "O130–La287": 2.32, "O131–La287": 2.31, "O139–La286": 2.45, "O141–La286": 2.33, "Al161–O265": 2.02, "O227–La287": 2.34, "O253–La287": 2.95, "O265–La286": 2.59}, "broken_bonds_angstrom": {"Zr43–O265": 3.17}}]}, "charge −1": {"r²SCAN": [{"eV_higher": 0.1, "net_spin_moment_mu_B": 1, "new_bonds_angstrom": {"O94–La287": 2.34, "O107–La286": 2.46, "O107–La287": 2.47, "O114–La287": 2.47, "O115–La286": 2.32, "O125–La286": 2.27, "O130–La287": 2.33, "O131–La287": 2.32, "O139–La286": 2.47, "O141–La286": 2.3, "Al161–O265": 2.03, "O227–La287": 2.35, "O253–La287": 3.05, "O265–La286": 2.61}, "broken_bonds_angstrom": {"Zr43–O265": 3.2}}, {"eV_higher": 0.78, "net_spin_moment_mu_B": 1, "new_bonds_angstrom": {"O94–La287": 2.27, "O107–La286": 2.38, "O107–La287": 2.44, "O114–La287": 2.46, "O115–La286": 2.3, "O125–La286": 2.24, "O130–La287": 2.34, "O131–La287": 2.32, "O139–La286": 2.56, "O141–La286": 2.32, "Al153–O255": 2.19, "O227–La287": 2.31, "O253–La287": 3.02, "O265–La286": 2.63}}]}, "charge −2": {"r²SCAN": [{"eV_higher": 0.31, "net_spin_moment_mu_B": 0, "new_bonds_angstrom": {"O94–La287": 2.38, "O95–La286": 3.12, "O107–La286": 2.46, "O107–La287": 2.47, "O114–La287": 2.47, "O115–La286": 2.29, "O125–La286": 2.26, "O130–La287": 2.33, "O131–La287": 2.33, "O139–La286": 2.44, "O141–La286": 2.27, "Al155–O265": 2.11, "O227–La287": 2.36, "O253–La287": 3.13, "O265–La286": 3.13}}]}}, "run_times": ["r²SCAN relaxation in our DFT code, 15 runs (284 to 285 atoms): 88 to 723 s each on 16 vCPUs (AMD EPYC).", "search of the defect's forms with the learned potential PET-MAD, 4 runs (284 atoms): 349 to 544 s each on 16 vCPUs (AMD EPYC).", "r²SCAN single point with a search for lower states in our DFT code, 6 runs (284 to 285 atoms): 318 to 1,450 s each on 16 vCPUs (AMD EPYC).", "r²SCAN rough single points on the proposed forms in our DFT code, 8 runs (284 atoms): 155 to 260 s each on 16 vCPUs (AMD EPYC, AMD EPYC 9755, Intel Xeon 6975P-C).", "relaxations with a learned potential, and not DFT, 16 runs (284 atoms): 6 to 20 s each on one shared H100.", "HSE06 relaxation in our DFT code, 5 runs (284 to 285 atoms): 541 to 881 s each on 16 vCPUs (AMD EPYC).", "HSE06 single point with a search for lower states in our DFT code, 5 runs (284 to 285 atoms): 48 to 193 s each on one H200.", "HSE06 relaxation in our DFT code, 2 runs (284 atoms): 29 to 34 s each on one H200.", "HSE06 single point with a search for lower states in our DFT code, 4 runs (284 atoms): 53 to 83 s each on one H100.", "HISS single point with a search for lower states in our DFT code, 6 runs (284 to 285 atoms): 72 to 125 s each on one H200.", "TASK single point with a search for lower states in our DFT code, 6 runs (284 to 285 atoms): 287 to 2,420 s each on 16 vCPUs (AMD EPYC).", "r²SCAN relaxation in our DFT code, 28 runs (284 to 285 atoms): 13 to 32 s each on one H100.", "r²SCAN single point with a search for lower states in our DFT code, 3 runs (284 atoms): 17 to 26 s each on one H100.", "HSE06 relaxation in our DFT code, 4 runs (284 atoms): 21 to 38 s each on one H100.", "HISS single point with a search for lower states in our DFT code, 3 runs (284 atoms): 70 to 101 s each on one H100.", "TASK single point with a search for lower states in our DFT code, 3 runs (284 atoms): 18 to 27 s each on one H100."]}